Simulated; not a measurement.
{"material": "amorphous ScTaO₄ on SiGe", "family": "amorphous insulators on silicon, germanium and other cubic channels", "design": {"channel": "SiGe", "host": "Ta", "guest": "Sc", "share": 0.5, "nitrogen": 0}, "what": "one periodic stack of amorphous ScTaO₄ and SiGe(001), with two interfaces", "formula": "Sc20Ta20Ge44O96Si44", "method": "A stack is periodic, with two abrupt interfaces on SiGe(001), and has no native oxide, interlayer, hydrogen or fixed charge. The insulator has just enough extra anions to take the electrons of the faces' cut bonds. The channel is an unstrained, ordered cell of eight atoms, and not a random alloy. The insulator was melted and quenched between the faces by the learned potential PET-MAD, with every mass set to 25 u, under restraints that keep the channel whole, its back bonds free of anions, the anions apart and the film unpolarised. Then r²SCAN relaxed it for up to about eight steps at one k-point, with the channel's inner planes held, and lined up the two sides by the potentials at their atoms. The insulator's edges are medians over 6 cells of the glass alone, which PET-MAD quenched and r²SCAN relaxed. They are from PBE0 with 1/ε∞ of exact exchange, in one snapshot of PET-MAD's zero-point and 300 K vibrations. The channel's edges are HSE06's at r²SCAN's lattice, with the valence edge raised as spin–orbit coupling raises r²SCAN's. The code is our DFT code, but for the channel's lattice and spin–orbit shift and the glass's ε∞, which are VASP's.", "check_against_measurements": {"summary": "This method failed its check, against internal photoemission from one group on 12 channels and photoemission from seven groups on silicon. Between channels, a change in the insulator's conduction edge over the channel's valence edge was 0.68 eV off (root mean square), where 0.5 was allowed and predicting no change gives 0.70. A change of insulator was 0.69 eV off for electrons, against 0.64, and 0.87 for holes, against 0.92. Without silica, both were about twice as far off as predicting no change. Against internal photoemission, the conduction edges of insulators other than silica lay 0.5 eV too low on silicon, on average, and 0.5 eV too high on germanium. Barriers for holes were 0.7 eV too high on average, and Al₂O₃'s and HfO₂'s on silicon 0.9 to 2.3 eV too high. Nine of the alloy channels weren't compared, SiGe among them. The channel's gap, which the barrier for electrons subtracts, is unchecked, as are the density, the permittivity and the bonds.", "properties": {}}, "caveats": ["The potential feels no long-range field, and it sets where the ions near the interface end up, and so the interface's dipole. Melting eight pairs again in r²SCAN moved their mean barriers by up to 0.7 eV, and the standard errors leave that out.", "A stack has a gap if r²SCAN gives it over 0.3 eV at its one k-point. The others are averaged in, and the mean is unsound if they are the majority.", "By our own rule, a cell is partly crystallised if its cations' strongest Bragg peak is over half a perfect crystal's. Glassy ones have 0.15 to 0.4 of it, and some lie between.", "The hybrid's gaps of these glasses can miss those of real films by about 2 eV either way. Silica's is 9.9 eV against a measured 8.9 (Afanas'ev and Stesmans, 2000)."], "this_stack": {"electron_barrier_ev": 0.807, "hole_barrier_ev": 4.055, "r2scan_gap_at_one_k_point_ev": 0.867}, "mean_of_all_stacks": {"electron_barrier_ev": 1.382, "hole_barrier_ev": 3.479, "percent_with_a_gap": 90.0}, "partly_crystallised": false, "strongest_bragg_peak_of_the_cations": 0.197, "mean_atom_of_the_channel_faces": {"bonds_to_insulator_anions": 2.062, "bonds_to_insulator_cations": 0.0, "bonds_along_the_face": 0.0, "share_with_under_four_bonds": 0.0}, "largest_force_left_ev_angstrom": 0.085, "quench_ps": 14.4, "structure_from_learned_potential": {"lattice_angstrom": [[11.106, 0.0, 0.0], [0.0, 11.106, 0.0], [0.0, 0.0, 32.314]], "sites_fractional": [["Si", 0.0031, 0.0218, 0.4342], ["Ge", 0.2155, 0.2202, 0.4261], ["Si", 0.9736, 0.4696, 0.4383], ["Ge", 0.2679, 0.7683, 0.4286], ["Si", 0.4862, 0.9652, 0.4319], ["Ge", 0.7712, 0.2539, 0.4302], ["Si", 0.5294, 0.519, 0.4306], ["Ge", 0.7234, 0.7386, 0.4285], ["Si", 0.108, 0.3752, 0.3882], ["Ge", 0.382, 0.1163, 0.3899], ["Si", 0.1132, 0.8783, 0.3907], ["Ge", 0.3817, 0.6215, 0.3878], ["Si", 0.6245, 0.3717, 0.3889], ["Ge", 0.8828, 0.1227, 0.3841], ["Si", 0.6125, 0.8698, 0.383], ["Ge", 0.8818, 0.6198, 0.3923], ["Si", 0.0018, 0.2499, 0.3423], ["Ge", 0.2442, 0.9986, 0.3457], ["Si", 0.0009, 0.7476, 0.3466], ["Ge", 0.2443, 0.4982, 0.3463], ["Si", 0.5014, 0.2478, 0.3458], ["Ge", 0.745, 0.9993, 0.344], ["Si", 0.4976, 0.7437, 0.3418], ["Ge", 0.7491, 0.5009, 0.3458], ["Si", 0.1223, 0.125, 0.3007], ["Ge", 0.3778, 0.375, 0.3007], ["Si", 0.1223, 0.625, 0.3007], ["Ge", 0.3778, 0.875, 0.3007], ["Si", 0.6223, 0.125, 0.3007], ["Ge", 0.8778, 0.375, 0.3007], ["Si", 0.6223, 0.625, 0.3007], ["Ge", 0.8778, 0.875, 0.3007], ["Si", 0.0027, 0.0, 0.2578], ["Ge", 0.2472, 0.25, 0.2578], ["Si", 0.0027, 0.5, 0.2578], ["Ge", 0.2472, 0.75, 0.2578], ["Si", 0.5027, 0.0, 0.2578], ["Ge", 0.7472, 0.25, 0.2578], ["Si", 0.5027, 0.5, 0.2578], ["Ge", 0.7472, 0.75, 0.2578], ["Si", 0.1223, 0.375, 0.2148], ["Ge", 0.3778, 0.125, 0.2148], ["Si", 0.1223, 0.875, 0.2148], ["Ge", 0.3778, 0.625, 0.2148], ["Si", 0.6223, 0.375, 0.2148], ["Ge", 0.8778, 0.125, 0.2148], ["Si", 0.6223, 0.875, 0.2148], ["Ge", 0.8778, 0.625, 0.2148], ["Si", 0.0027, 0.25, 0.1718], ["Ge", 0.2472, 0.0, 0.1718], ["Si", 0.0027, 0.75, 0.1718], ["Ge", 0.2472, 0.5, 0.1718], ["Si", 0.5027, 0.25, 0.1718], ["Ge", 0.7472, 0.0, 0.1718], ["Si", 0.5027, 0.75, 0.1718], ["Ge", 0.7472, 0.5, 0.1718], ["Si", 0.1223, 0.125, 0.1289], ["Ge", 0.3778, 0.375, 0.1289], ["Si", 0.1223, 0.625, 0.1289], ["Ge", 0.3778, 0.875, 0.1289], ["Si", 0.6223, 0.125, 0.1289], ["Ge", 0.8778, 0.375, 0.1289], ["Si", 0.6223, 0.625, 0.1289], ["Ge", 0.8778, 0.875, 0.1289], ["Si", 0.9996, 0.0053, 0.0867], ["Ge", 0.2485, 0.2465, 0.0877], ["Si", 0.9994, 0.5021, 0.0849], ["Ge", 0.2444, 0.7537, 0.0855], ["Si", 0.4995, 0.0039, 0.0833], ["Ge", 0.7425, 0.257, 0.0832], ["Si", 0.4968, 0.5085, 0.0881], ["Ge", 0.7449, 0.7495, 0.0837], ["Si", 0.1224, 0.3696, 0.0467], ["Ge", 0.3767, 0.1374, 0.0401], ["Si", 0.1155, 0.8808, 0.0434], ["Ge", 0.3981, 0.6522, 0.0453], ["Si", 0.6088, 0.3908, 0.0422], ["Ge", 0.8848, 0.1352, 0.0425], ["Si", 0.6118, 0.8704, 0.04], ["Ge", 0.8824, 0.63, 0.039], ["Si", 0.0325, 0.2347, 0.9995], ["Ge", 0.2286, 0.0181, 0.9993], ["Si", 0.9781, 0.785, 0.9976], ["Ge", 0.2639, 0.5035, 0.0155], ["Si", 0.4659, 0.2977, 0.9978], ["Ge", 0.7647, 0.9909, 0.0037], ["Si", 0.538, 0.7605, 0.9785], ["Ge", 0.7208, 0.5309, 0.9977], ["O", 0.3813, 0.616, 0.7976], ["O", 0.9944, 0.1423, 0.6813], ["O", 0.047, 0.4991, 0.8312], ["O", 0.5265, 0.886, 0.9502], ["Ta", 0.3404, 0.4655, 0.7789], ["Sc", 0.6188, 0.4688, 0.8678], ["Sc", 0.1258, 0.7581, 0.7346], ["Ta", 0.6094, 0.3038, 0.7716], ["O", 0.5766, 0.4417, 0.808], ["O", 0.5122, 0.2025, 0.8098], ["O", 0.8863, 0.3144, 0.5878], ["Ta", 0.8713, 0.3728, 0.9188], ["O", 0.6185, 0.7663, 0.6022], ["O", 0.2476, 0.6549, 0.7032], ["O", 0.224, 0.4548, 0.9011], ["O", 0.0354, 0.5236, 0.4783], ["Ta", 0.2167, 0.337, 0.6557], ["Sc", 0.4199, 0.7914, 0.7999], ["O", 0.2975, 0.0002, 0.5679], ["O", 0.8691, 0.8774, 0.9885], ["O", 0.7599, 0.871, 0.8888], ["O", 0.3916, 0.0889, 0.7072], ["O", 0.5376, 0.277, 0.6662], ["O", 0.8163, 0.8209, 0.6356], ["O", 0.0298, 0.7269, 0.8613], ["Ta", 0.3565, 0.7621, 0.685], ["O", 0.7462, 0.4346, 0.9523], ["O", 0.6265, 0.9704, 0.8087], ["O", 0.3167, 0.3642, 0.8225], ["O", 0.4106, 0.0461, 0.8891], ["Sc", 0.9704, 0.1663, 0.8343], ["O", 0.1107, 0.1139, 0.4478], ["O", 0.7967, 0.3174, 0.668], ["O", 0.0566, 0.2938, 0.7932], ["O", 0.6135, 0.9514, 0.6785], ["O", 0.8198, 0.7286, 0.8051], ["O", 0.3406, 0.4479, 0.6582], ["O", 0.2277, 0.8901, 0.7042], ["O", 0.6641, 0.4354, 0.7327], ["O", 0.2247, 0.6977, 0.4733], ["O", 0.4304, 0.268, 0.5464], ["O", 0.2764, 0.2115, 0.6253], ["Sc", 0.5454, 0.0666, 0.9338], ["O", 0.0515, 0.3636, 0.6372], ["O", 0.4243, 0.6952, 0.9543], ["O", 0.4873, 0.8395, 0.8559], ["O", 0.0125, 0.8349, 0.7809], ["Ta", 0.5421, 0.1143, 0.6816], ["O", 0.0659, 0.0095, 0.8372], ["O", 0.1841, 0.488, 0.7602], ["O", 0.7672, 0.9066, 0.7427], ["O", 0.7396, 0.8275, 0.474], ["O", 0.5712, 0.0027, 0.4704], ["Ta", 0.3671, 0.3727, 0.5077], ["O", 0.9655, 0.5135, 0.9079], ["O", 0.2828, 0.6764, 0.8962], ["O", 0.9014, 0.5677, 0.6491], ["Sc", 0.8095, 0.4854, 0.6973], ["O", 0.871, 0.3699, 0.4491], ["O", 0.7499, 0.2528, 0.7935], ["O", 0.9306, 0.112, 0.7644], ["O", 0.6814, 0.6245, 0.851], ["O", 0.1119, 0.2094, 0.875], ["Ta", 0.8723, 0.7766, 0.7507], ["O", 0.2331, 0.8258, 0.7856], ["O", 0.6466, 0.6606, 0.9747], ["O", 0.0772, 0.933, 0.6194], ["Ta", 0.9376, 0.4793, 0.5992], ["Sc", 0.9416, 0.9399, 0.6575], ["Sc", 0.7572, 0.0668, 0.7787], ["O", 0.5015, 0.6771, 0.6892], ["Sc", 0.3956, 0.1384, 0.5872], ["O", 0.7292, 0.0529, 0.9529], ["O", 0.9118, 0.9901, 0.4718], ["O", 0.8334, 0.048, 0.837], ["Sc", 0.1475, 0.6105, 0.5173], ["O", 0.667, 0.5432, 0.6545], ["O", 0.3834, 0.9967, 0.7974], ["Ta", 0.7388, 0.6671, 0.6214], ["O", 0.9938, 0.6239, 0.7439], ["O", 0.0584, 0.5378, 0.57], ["O", 0.2792, 0.4883, 0.5326], ["O", 0.9708, 0.3133, 0.9635], ["O", 0.9722, 0.0057, 0.913], ["O", 0.8202, 0.0741, 0.63], ["O", 0.8472, 0.5012, 0.7914], ["O", 0.7549, 0.6659, 0.725], ["Ta", 0.0098, 0.472, 0.7736], ["Sc", 0.1016, 0.635, 0.9149], ["O", 0.1249, 0.1357, 0.9787], ["O", 0.3769, 0.879, 0.4463], ["Ta", 0.8959, 0.2251, 0.6387], ["Sc", 0.3711, 0.8443, 0.9098], ["Ta", 0.3017, 0.9942, 0.7457], ["O", 0.7207, 0.9843, 0.5472], ["O", 0.6289, 0.155, 0.7327], ["Sc", 0.8837, 0.5854, 0.8497], ["O", 0.7912, 0.4268, 0.8687], ["Sc", 0.6109, 0.8078, 0.7208], ["Sc", 0.5148, 0.4499, 0.6822], ["O", 0.5157, 0.2227, 0.9595], ["O", 0.956, 0.3685, 0.7271], ["Ta", 0.3464, 0.5447, 0.9274], ["O", 0.3239, 0.8009, 0.6289], ["O", 0.6234, 0.6203, 0.4464], ["O", 0.7416, 0.1643, 0.4748], ["O", 0.8053, 0.5789, 0.5772], ["Ta", 0.1113, 0.8511, 0.8316], ["O", 0.6331, 0.0934, 0.8805], ["O", 0.979, 0.8278, 0.7035], ["O", 0.4851, 0.4769, 0.9065], ["Ta", 0.7387, 0.9941, 0.4907], ["Sc", 0.1637, 0.3652, 0.8533], ["Ta", 0.2119, 0.875, 0.5916], ["O", 0.3738, 0.4093, 0.9824], ["Sc", 0.1437, 0.0455, 0.9019], ["Ta", 0.0423, 0.2082, 0.7373], ["O", 0.1611, 0.7657, 0.5545], ["Sc", 0.6704, 0.8066, 0.8406], ["O", 0.4772, 0.45, 0.4721], ["O", 0.5874, 0.7416, 0.7804], ["O", 0.2657, 0.2842, 0.4747], ["Ta", 0.813, 0.0274, 0.8969], ["O", 0.2086, 0.5697, 0.9689], ["O", 0.4421, 0.3903, 0.7394], ["O", 0.0358, 0.7434, 0.955], ["Sc", 0.6765, 0.9433, 0.6101], ["O", 0.5353, 0.074, 0.62], ["O", 0.2598, 0.9619, 0.949], ["O", 0.8674, 0.2183, 0.892], ["O", 0.1697, 0.0924, 0.7539], ["O", 0.2259, 0.8918, 0.8731], ["O", 0.4302, 0.8548, 0.7332], ["Sc", 0.6818, 0.5846, 0.7828], ["O", 0.1878, 0.2832, 0.7082], ["Ta", 0.5062, 0.0558, 0.8396]]}, "structure_after_r2scan": {"lattice_angstrom": [[11.106, 0.0, 0.0], [0.0, 11.106, 0.0], [0.0, 0.0, 32.314]], "sites_fractional": [["Si", 0.0084, 0.0214, 0.4322], ["Ge", 0.2192, 0.2198, 0.425], ["Si", 0.978, 0.4697, 0.4359], ["Ge", 0.2749, 0.7697, 0.4275], ["Si", 0.4903, 0.9652, 0.4297], ["Ge", 0.7758, 0.2566, 0.4292], ["Si", 0.5347, 0.5189, 0.429], ["Ge", 0.7258, 0.7383, 0.4261], ["Si", 0.1122, 0.3729, 0.3877], ["Ge", 0.385, 0.1183, 0.3899], ["Si", 0.1179, 0.8759, 0.3908], ["Ge", 0.3844, 0.621, 0.3875], ["Si", 0.628, 0.3706, 0.3884], ["Ge", 0.8846, 0.1234, 0.3837], ["Si", 0.615, 0.8682, 0.3817], ["Ge", 0.8847, 0.6215, 0.3918], ["Si", 0.0029, 0.2506, 0.3416], ["Ge", 0.2458, 0.9989, 0.3455], ["Si", 0.0028, 0.7489, 0.3459], ["Ge", 0.2459, 0.4981, 0.3456], ["Si", 0.5025, 0.2491, 0.3452], ["Ge", 0.7462, 0.9995, 0.3434], ["Si", 0.4979, 0.7434, 0.341], ["Ge", 0.751, 0.5015, 0.3454], ["Si", 0.1223, 0.125, 0.3007], ["Ge", 0.3778, 0.375, 0.3007], ["Si", 0.1223, 0.625, 0.3007], ["Ge", 0.3778, 0.875, 0.3007], ["Si", 0.6223, 0.125, 0.3007], ["Ge", 0.8778, 0.375, 0.3007], ["Si", 0.6223, 0.625, 0.3007], ["Ge", 0.8778, 0.875, 0.3007], ["Si", 0.0027, 0.0, 0.2578], ["Ge", 0.2472, 0.25, 0.2578], ["Si", 0.0027, 0.5, 0.2578], ["Ge", 0.2472, 0.75, 0.2578], ["Si", 0.5027, 0.0, 0.2578], ["Ge", 0.7472, 0.25, 0.2578], ["Si", 0.5027, 0.5, 0.2578], ["Ge", 0.7472, 0.75, 0.2578], ["Si", 0.1223, 0.375, 0.2148], ["Ge", 0.3778, 0.125, 0.2148], ["Si", 0.1223, 0.875, 0.2148], ["Ge", 0.3778, 0.625, 0.2148], ["Si", 0.6223, 0.375, 0.2148], ["Ge", 0.8778, 0.125, 0.2148], ["Si", 0.6223, 0.875, 0.2148], ["Ge", 0.8778, 0.625, 0.2148], ["Si", 0.0027, 0.25, 0.1718], ["Ge", 0.2472, 0.0, 0.1718], ["Si", 0.0027, 0.75, 0.1718], ["Ge", 0.2472, 0.5, 0.1718], ["Si", 0.5027, 0.25, 0.1718], ["Ge", 0.7472, 0.0, 0.1718], ["Si", 0.5027, 0.75, 0.1718], ["Ge", 0.7472, 0.5, 0.1718], ["Si", 0.1223, 0.125, 0.1289], ["Ge", 0.3778, 0.375, 0.1289], ["Si", 0.1223, 0.625, 0.1289], ["Ge", 0.3778, 0.875, 0.1289], ["Si", 0.6223, 0.125, 0.1289], ["Ge", 0.8778, 0.375, 0.1289], ["Si", 0.6223, 0.625, 0.1289], ["Ge", 0.8778, 0.875, 0.1289], ["Si", 0.0004, 0.004, 0.0863], ["Ge", 0.2494, 0.2456, 0.0876], ["Si", 0.0, 0.501, 0.0851], ["Ge", 0.2467, 0.7518, 0.0855], ["Si", 0.5013, 0.0026, 0.0834], ["Ge", 0.7443, 0.2551, 0.0836], ["Si", 0.4974, 0.508, 0.0875], ["Ge", 0.7465, 0.7485, 0.0839], ["Si", 0.1243, 0.3695, 0.0462], ["Ge", 0.3785, 0.1352, 0.0395], ["Si", 0.1169, 0.8777, 0.043], ["Ge", 0.3986, 0.6503, 0.0431], ["Si", 0.6102, 0.3863, 0.0424], ["Ge", 0.886, 0.135, 0.0416], ["Si", 0.6167, 0.8715, 0.0397], ["Ge", 0.8839, 0.6276, 0.0386], ["Si", 0.0357, 0.2333, 0.9999], ["Ge", 0.2293, 0.0156, 0.9995], ["Si", 0.9802, 0.7817, 0.9974], ["Ge", 0.2681, 0.4985, 0.0149], ["Si", 0.4701, 0.2936, 0.9973], ["Ge", 0.7706, 0.9863, 0.0035], ["Si", 0.5358, 0.7561, 0.9817], ["Ge", 0.7205, 0.528, 0.9994], ["O", 0.39, 0.605, 0.7969], ["O", 0.0078, 0.1385, 0.6783], ["O", 0.0437, 0.4807, 0.8313], ["O", 0.5222, 0.883, 0.9519], ["Ta", 0.3462, 0.4559, 0.7779], ["Sc", 0.6186, 0.4601, 0.8663], ["Sc", 0.1312, 0.7456, 0.7344], ["Ta", 0.6157, 0.2922, 0.7697], ["O", 0.5827, 0.4306, 0.8059], ["O", 0.5204, 0.1901, 0.8079], ["O", 0.9043, 0.3025, 0.5846], ["Ta", 0.8712, 0.3693, 0.9199], ["O", 0.6291, 0.7552, 0.5996], ["O", 0.2537, 0.6401, 0.7036], ["O", 0.2227, 0.4571, 0.8989], ["O", 0.0412, 0.5241, 0.476], ["Ta", 0.2267, 0.3302, 0.6546], ["Sc", 0.425, 0.7809, 0.7989], ["O", 0.31, 0.9936, 0.5681], ["O", 0.8722, 0.8737, 0.986], ["O", 0.7671, 0.865, 0.8867], ["O", 0.4, 0.0757, 0.7042], ["O", 0.5454, 0.2679, 0.6651], ["O", 0.827, 0.8088, 0.6324], ["O", 0.0354, 0.7184, 0.8596], ["Ta", 0.3621, 0.7462, 0.6843], ["O", 0.7477, 0.4304, 0.9533], ["O", 0.6339, 0.9605, 0.8075], ["O", 0.3253, 0.3553, 0.8216], ["O", 0.4146, 0.039, 0.888], ["Sc", 0.9755, 0.1608, 0.8347], ["O", 0.1157, 0.1129, 0.4468], ["O", 0.8083, 0.3083, 0.6643], ["O", 0.063, 0.2813, 0.7911], ["O", 0.6208, 0.9403, 0.677], ["O", 0.8236, 0.7211, 0.8039], ["O", 0.3498, 0.4416, 0.6566], ["O", 0.2345, 0.8745, 0.7035], ["O", 0.6709, 0.4241, 0.7303], ["O", 0.2338, 0.6974, 0.4725], ["O", 0.4368, 0.2667, 0.5455], ["O", 0.2876, 0.2036, 0.6249], ["Sc", 0.547, 0.0611, 0.9341], ["O", 0.0634, 0.3601, 0.6356], ["O", 0.43, 0.6889, 0.9519], ["O", 0.492, 0.8364, 0.8544], ["O", 0.0184, 0.8245, 0.7797], ["Ta", 0.5513, 0.1039, 0.6792], ["O", 0.0695, 0.0024, 0.8352], ["O", 0.1872, 0.4821, 0.762], ["O", 0.7729, 0.896, 0.7414], ["O", 0.7462, 0.8294, 0.4711], ["O", 0.5787, 0.0035, 0.4677], ["Ta", 0.3746, 0.3712, 0.506], ["O", 0.9636, 0.5103, 0.9078], ["O", 0.2851, 0.6742, 0.8952], ["O", 0.9091, 0.5584, 0.647], ["Sc", 0.8171, 0.4741, 0.6949], ["O", 0.8738, 0.3729, 0.4484], ["O", 0.7576, 0.2452, 0.7911], ["O", 0.9352, 0.1004, 0.7597], ["O", 0.683, 0.6148, 0.8484], ["O", 0.117, 0.2024, 0.8743], ["Ta", 0.8781, 0.7663, 0.7497], ["O", 0.2387, 0.8142, 0.7853], ["O", 0.6464, 0.6565, 0.9762], ["O", 0.0888, 0.9241, 0.619], ["Ta", 0.9494, 0.4687, 0.5971], ["Sc", 0.9497, 0.9258, 0.6553], ["Sc", 0.764, 0.0571, 0.7776], ["O", 0.5078, 0.6615, 0.6894], ["Sc", 0.4064, 0.1352, 0.5849], ["O", 0.7316, 0.0452, 0.9516], ["O", 0.9178, 0.9903, 0.4704], ["O", 0.8381, 0.0459, 0.8359], ["Sc", 0.1551, 0.6073, 0.5145], ["O", 0.6757, 0.5334, 0.6527], ["O", 0.3907, 0.9863, 0.7948], ["Ta", 0.7485, 0.6546, 0.6187], ["O", 0.9973, 0.6125, 0.743], ["O", 0.0672, 0.5337, 0.5685], ["O", 0.287, 0.4872, 0.5306], ["O", 0.9744, 0.3101, 0.9629], ["O", 0.9761, 0.0014, 0.9112], ["O", 0.8303, 0.0621, 0.6283], ["O", 0.8497, 0.4934, 0.7901], ["O", 0.7603, 0.6562, 0.7234], ["Ta", 0.0123, 0.46, 0.773], ["Sc", 0.1041, 0.6286, 0.9145], ["O", 0.1266, 0.1336, 0.9786], ["O", 0.3815, 0.8811, 0.446], ["Ta", 0.9069, 0.2132, 0.6355], ["Sc", 0.3734, 0.8398, 0.9104], ["Ta", 0.3103, 0.9831, 0.7431], ["O", 0.726, 0.9786, 0.5461], ["O", 0.6355, 0.1443, 0.731], ["Sc", 0.8848, 0.5745, 0.8493], ["O", 0.7911, 0.4206, 0.8687], ["Sc", 0.6174, 0.7973, 0.7195], ["Sc", 0.5228, 0.4418, 0.6811], ["O", 0.52, 0.22, 0.9582], ["O", 0.9614, 0.3586, 0.7262], ["Ta", 0.3492, 0.5428, 0.9267], ["O", 0.33, 0.7874, 0.6284], ["O", 0.6274, 0.6208, 0.4452], ["O", 0.748, 0.1642, 0.4737], ["O", 0.8127, 0.5634, 0.5751], ["Ta", 0.1165, 0.8441, 0.8308], ["O", 0.6364, 0.0829, 0.8795], ["O", 0.9857, 0.817, 0.7025], ["O", 0.4831, 0.469, 0.904], ["Ta", 0.7447, 0.9941, 0.4889], ["Sc", 0.1715, 0.358, 0.8529], ["Ta", 0.2232, 0.8674, 0.5905], ["O", 0.3777, 0.4045, 0.9815], ["Sc", 0.1484, 0.0387, 0.9018], ["Ta", 0.0505, 0.1972, 0.7355], ["O", 0.1714, 0.7616, 0.5531], ["Sc", 0.6761, 0.7979, 0.8397], ["O", 0.4844, 0.4483, 0.4705], ["O", 0.5924, 0.7333, 0.779], ["O", 0.2714, 0.284, 0.4734], ["Ta", 0.8157, 0.0225, 0.8965], ["O", 0.2133, 0.5637, 0.9676], ["O", 0.447, 0.3815, 0.7379], ["O", 0.0395, 0.7373, 0.955], ["Sc", 0.6855, 0.9335, 0.6062], ["O", 0.5457, 0.066, 0.618], ["O", 0.2609, 0.959, 0.9487], ["O", 0.8679, 0.2132, 0.8923], ["O", 0.1774, 0.0811, 0.7507], ["O", 0.2289, 0.8869, 0.8727], ["O", 0.4363, 0.8421, 0.7314], ["Sc", 0.6847, 0.5744, 0.7809], ["O", 0.197, 0.278, 0.7075], ["Ta", 0.5117, 0.0437, 0.8389]]}, "definitions": "The barrier for holes is the channel's valence edge less the insulator's, and that for electrons is the insulator's conduction edge less the channel's. By our own rule, the glass's valence edge passes over one filled level for every 20 anions, which in oxides usually puts it 0.2 to 0.7 eV under the highest, and with nitrogen can put it further. Its conduction edge passes over up to as many empty levels that are spread over fewer than ten atoms.", "run_times": ["r²SCAN and HSE06 on the channel's crystal in our DFT code (8 atoms): 40 s on 16 vCPUs (AMD EPYC).", "melt, quench and vibrations of the glass with PET-MAD, 6 runs (102 atoms): 1,487 to 1,581 s each on 4 vCPUs (AMD EPYC).", "r²SCAN relaxation of the glass in our DFT code, 6 runs (102 atoms): 207 to 460 s each on 16 vCPUs (AMD EPYC).", "levels of the glass in our DFT code, once with HSE06 and twice with dielectric-dependent PBE0, 6 runs (102 atoms): 228 to 411 s each on 16 vCPUs (AMD EPYC).", "melt and quench of the insulator on the channel with PET-MAD, 10 runs (224 atoms): 568 to 1,535 s each on 16 vCPUs (AMD EPYC, Intel Xeon).", "r²SCAN relaxation of the stack in our DFT code, 10 runs (224 atoms): 166 to 635 s each on 16 vCPUs (AMD EPYC, Intel Xeon)."]}